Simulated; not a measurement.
{"formula": "Tl2Ca(SeO3)2", "space_group": "C2/m", "property": "relaxed structure and formation energy", "method": {"name": "r²SCAN+rVV10", "program": "our DFT code", "known_error": "On layered crystals in our tests, it missed measured formation enthalpies by 0.08 eV per atom and volumes by 1.9% on average. Its competing phases and elements may have used any of our builds. Put on one zero, their energies agreed within 0.13 meV per atom in nine of ten, but about one magnetic run in fifty ended in another state."}, "notes": ["A learned potential took the relaxation's first steps, and DFT finished it. No distortion of lower symmetry was looked for, except any that an order of spins or orbitals brings, so the crystal may be unstable against one.", "The values with spin–orbit coupling rest on a further run, with no atom moved. All the others leave it out. In our tests on six compounds, our DFT code and VASP differed by 0.01 eV per atom on average in the coupling's effect on the formation energy.", "The hull is built from a list of measured and predicted phases of these elements, in the same method. Most of those were relaxed by a learned potential and then loosely by DFT, which in a few left the potential's cell as it was.", "Without spin–orbit coupling, which lowers free atoms of Tl, Pb, Bi and Po, the cohesive energy is too high.", "A label such as O1 counts that element's sites, in the structure's order.", "The formation energy is relative to hcp Tl, fcc Ca, trigonal Se and O₂ molecules.", "Our list of phases has no other structure of this formula, so none was compared.", "The gap in r²SCAN+rVV10 is typically 20 to 30% too narrow, by our tests.", "With spin–orbit coupling a gap in r²SCAN+rVV10 is usually too narrow, so it needn't be nearer the real one than the gap without."], "caution": "Some of these results are doubtful; see the notes after them.", "structure": {"cell": {"a": 9.477, "b": 6.048, "c": 7.103, "beta": 110.21}, "sites": [["Tl", "4i", 0.2195, 0, 0.6612], ["Ca", "2a", 0, 0, 0], ["Se", "4i", 0.4093, 0, 0.2559], ["O", "4i", 0.2569, 0, 0.0442], ["O", "8j", -0.016, 0.2819, 0.7671]], "relaxed_in": "r²SCAN+rVV10", "before_relaxation": {"source": "a calculated one from the Alexandria database", "space_group": "C2/m", "cell": {"a": 10.132, "b": 6.145, "c": 7.714, "beta": 108.58}, "sites": [["Tl", "4i", 0.2539, 0, 0.7418], ["Ca", "2a", 0, 0, 0], ["Se", "4i", 0.4073, 0, 0.258], ["O", "4i", 0.2484, 0, 0.0851], ["O", "8j", 0.0041, 0.2817, 0.7917]]}}, "values": {"formation_energy_eV_per_atom": -1.423, "energy_above_hull_meV_per_atom": 38, "cohesive_energy_eV_per_atom": 4.1, "band_gap_eV": 2.68, "gap_is_direct": false, "least_direct_gap_eV": 3.03, "density_g_per_cm3": 6.11, "volume_Å3_per_atom": 17.36, "magnetic_order": "none", "formation_energy_with_spin_orbit_eV_per_atom": -1.391, "band_gap_with_spin_orbit_eV": 2.55, "least_direct_gap_with_spin_orbit_eV": 2.89, "dimensions_of_bonding": 2, "is_polar": false, "nearest_neighbours_Å": {"Se–O": 1.69, "Ca–O": 2.34, "Tl–O": 2.62}, "neighbours": {"Tl": "5 O (1 at 2.62, 2 at 2.70 and 2 at 3.10 Å) and 3 Se (1 at 3.36 and 2 at 3.39 Å) [2 more O at 3.44 Å]", "Ca": "6 O at 2.34 Å [CaO₆ octahedron, angles 85 to 95°]", "Se": "3 O (1 at 1.69 and 2 at 1.70 Å) and 3 Tl (1 at 3.36 and 2 at 3.39 Å)", "O1": "1 Se at 1.69 Å, 1 Ca at 2.34 Å and 1 Tl at 2.62 Å", "O2": "1 Se at 1.70 Å, 1 Ca at 2.34 Å and 2 Tl at 2.70 and 3.10 Å"}, "shortest_distances_of_other_pairs_Å": {"Tl–Ca": 3.68, "Tl–Tl": 3.95}, "lowest_mixture_of_other_formulas": [{"formula": "Tl2SeO3", "space_group": "P2_1/c", "share_of_atoms": 0.545, "formation_energy_eV_per_atom": -0.936, "structure_is_from": "OQMD"}, {"formula": "CaSeO3", "space_group": "P2_1/c", "share_of_atoms": 0.455, "formation_energy_eV_per_atom": -2.093, "structure_is_from": "the Materials Project"}], "energy_above_that_mixture_meV_per_atom": 38}, "notes_on_the_results": {"notes": ["The crystal's relaxation moved far from the starting structure.", "Through its 5 O, Tl shares a face with 1 Ca, an edge with 1 Se, and corners with 4 Tl (Tl–O–Tl 151°), 2 Ca and 3 Se. Through its 6 O, Ca shares faces with 2 Tl, and corners with 4 Tl and 6 Se. Through its 3 O, Se shares an edge with 1 Tl, and corners with 3 Tl and 3 Ca.", "The strongest bonds, judged by their lengths, form layers, and the shortest contact between those is Se–Se at 3.30 Å.", "No moments survive from a start with parallel spins.", "The band gap is indirect, from the zone-boundary point k = (1, 0, 0) to the zone-boundary point k = (1, 0, −0.5). The least direct gap lies at a point near k = (1, 0, −0.08). Here k is in the reciprocal axes of the conventional cell."]}, "run_times": {"relaxation_and_ground_state": ["The learned potential PET-MAD, first guess at the structure, which DFT may not use (11 atoms): 18 s on 4 vCPUs (AMD EPYC).", "Our DFT code, r²SCAN+rVV10 single point, 2 runs (11 atoms): 9 s (30 k-points) and 26 s (48 k-points, spin-polarised) on 4 vCPUs (Intel Xeon).", "Our DFT code, r²SCAN+rVV10 relaxation, 3 runs (11 atoms): from 8 s (48 k-points, 2 steps) to 18 s (48 k-points, 12 steps) on 16 vCPUs (Intel Xeon), summing to 39 s.", "Our DFT code, r²SCAN+rVV10 single point with band energies (11 atoms, 48 k-points, bands at 104 k-points): 9 s on 16 vCPUs (Intel Xeon).", "Our DFT code, r²SCAN+rVV10 single point with band energies, 2 runs (11 atoms, 48 k-points): 15 s (bands at 30 k-points) and 16 s (bands at 21 k-points) on 4 vCPUs (Intel Xeon).", "Our DFT code, r²SCAN+rVV10+SOC single point with band energies, 2 runs (11 atoms, 30 k-points): 12 s (bands at 13 k-points) and 16 s (with a search for the band edges over many further k-points) on 16 vCPUs (Intel Xeon).", "Together these used 26 vCPU-minutes."]}}